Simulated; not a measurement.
{"material": "amorphous As₁₈Se₈₂", "family": "selector and phase-change alloys", "design": {"base": "Se", "second": "As", "second_percent": 18, "third": null, "third_percent": 0, "fourth": null, "fourth_percent": 0}, "nominal_atomic_percent": {"As": 18.0, "Se": 82.0}, "method": "One cell of this glass, which learned potentials quenched from the melt and DFT then relaxed. One cell's values scatter about the glass's. The melts were cooled under a load, which was chosen to bring six trial glasses near their measured densities. So fast a quench leaves more disorder than a real glass has, and the composition may really crystallise or unmix. VASP then calculated the cells in r²SCAN+rVV10 at one k-point, without spin. A learned potential proposes how the ions follow a strain or a field, and directions in which it slides are pinned. That can leave one cell's modulus a fifth too high. The moduli are Voigt's averages, an upper bound. Neighbours are counted within 0.4 Å of the sum of their covalent radii but not across four-membered rings, and their means are over the atoms. The mean bond length averages each kind of bond's median. The formation energy is from the elements' crystals and molecules, with no correction. The electrons' responses are plain r²SCAN's. The spectrum is of independent electrons on a finer mesh, with the empty bands raised by HSE06's shift. Tauc's line is fitted where α is 100,000 to 400,000 per cm. The index is at 1550 nm, from that spectrum alone. The index leaves out the defects' absorption, below the Tauc gap or under 0.25 eV in r²SCAN. A nearly gapless cell's index can be a fifth from the others'.", "check_against_measurements": {"summary": "Against measurements on chalcogenide films and glasses, this method's mean error, and its root-mean-square error in a change, were: density 3% low and 4% (32 cases, and 1 with no value); Young's modulus 14% low and 20% (32 cases); index 7% high and 11% (18 cases); dielectric constant κ 4% high and 24% (8 cases, and 2 with no value); Tauc gap 22% low and 29% (27 cases). Over amorphous materials of all sorts, they were 1% high and 2% for 50 bond lengths, and 1% high and 13% for 53 coordination numbers. Between like materials the Tauc gap did no better than predicting no change. There were too few cases to judge dielectric constant κ. No formation energy or thermal conductivity was compared.", "properties": {"density": {"bar": "met", "least_change_taken_as_resolved": "10%"}, "Young's modulus": {"bar": "missed, with an error in a change of 20%, against a bar of 13% and 44% for predicting no change", "least_change_taken_as_resolved": "22%"}, "refractive index": {"bar": "missed, with an error in a change of 11%, against a bar of 3.5% and 22% for predicting no change", "least_change_taken_as_resolved": "13%"}, "mean bond length": {"bar": "missed, with an error in a change of 2.7% among films, against a bar of 2% and 22% for predicting no change", "least_change_taken_as_resolved": "4%"}, "mean coordination number": {"bar": "missed, with an error in a change of 13% (15% among films), against a bar of 10% and 69% for predicting no change", "least_change_taken_as_resolved": "17%"}}, "failed": {"Tauc gap, between like materials": "an error in a change of 29%, against a bar of 9% and 24% for predicting no change"}}, "atoms_in_the_cell": {"As": 18, "Se": 82}, "density_g_per_cm3": 4.296, "youngs_modulus_gpa": 14.411, "mean_coordination": 2.18, "mean_bond_length_angstrom": 2.389, "formation_energy_ev_per_atom": 0.041, "bulk_modulus_gpa": 11.72, "shear_modulus_gpa": 5.564, "failures": [], "structure_from_the_learned_potential": {"cubic_cell_side_angstrom": 14.461, "positions_angstrom": {"As": [[7.002, 6.13, 9.263], [11.035, 5.416, 13.602], [13.993, 5.567, 11.823], [8.812, 2.591, 13.487], [13.841, 10.493, 0.462], [3.528, 11.041, 11.531], [0.183, 11.822, 10.134], [12.17, 13.944, 2.814], [2.411, 0.077, 8.764], [12.391, 13.733, 13.824], [0.582, 6.339, 6.498], [12.041, 11.819, 5.5], [9.09, 13.861, 11.758], [5.372, 3.5, 3.269], [12.566, 5.084, 4.888], [6.381, 12.514, 1.939], [8.69, 12.474, 4.521], [14.294, 7.225, 1.662]], "Se": [[6.294, 8.742, 6.835], [9.053, 12.811, 6.89], [3.865, 9.495, 13.412], [6.532, 12.868, 10.05], [4.898, 8.541, 8.687], [9.988, 13.834, 14.023], [1.296, 14.026, 12.147], [0.49, 4.865, 4.599], [7.539, 1.545, 8.023], [13.734, 12.231, 7.102], [0.74, 1.765, 2.112], [12.547, 11.43, 13.119], [9.089, 10.423, 0.391], [3.429, 13.081, 12.839], [3.66, 9.956, 4.874], [5.711, 2.798, 10.012], [3.766, 3.3, 8.637], [10.645, 9.482, 11.164], [5.283, 5.812, 3.972], [3.123, 11.998, 3.835], [11.795, 1.775, 2.199], [6.322, 12.599, 4.486], [5.204, 6.503, 1.721], [1.695, 6.829, 0.147], [3.573, 2.441, 4.464], [11.113, 13.331, 10.517], [8.505, 7.427, 2.597], [8.787, 3.44, 3.339], [0.23, 8.462, 5.419], [4.868, 0.877, 10.952], [6.882, 9.968, 13.967], [2.98, 1.277, 2.482], [7.083, 2.574, 4.689], [2.094, 8.452, 3.999], [8.766, 4.956, 13.035], [8.973, 4.719, 9.395], [7.424, 7.52, 11.201], [13.65, 10.311, 8.504], [3.764, 7.633, 11.939], [8.144, 7.416, 7.604], [1.447, 4.811, 10.6], [11.856, 2.865, 5.543], [11.093, 5.24, 1.56], [9.124, 10.108, 4.897], [1.249, 1.71, 13.162], [5.598, 0.871, 13.99], [7.421, 10.685, 10.039], [3.154, 7.112, 7.899], [2.208, 12.139, 8.821], [3.356, 5.332, 0.855], [6.439, 3.022, 13.92], [11.15, 7.346, 10.382], [9.496, 0.625, 6.854], [5.718, 6.48, 12.446], [2.508, 3.454, 12.236], [13.735, 11.279, 3.787], [9.713, 10.672, 9.337], [12.703, 6.134, 7.045], [13.426, 5.012, 1.309], [6.382, 12.213, 13.598], [4.038, 11.854, 1.698], [9.424, 1.52, 2.114], [12.412, 2.462, 7.789], [1.132, 0.789, 6.809], [13.448, 8.26, 14.075], [4.372, 14.411, 7.308], [0.089, 13.907, 2.629], [8.85, 1.741, 11.217], [11.895, 3.203, 13.174], [13.524, 7.281, 10.166], [7.462, 9.27, 3.408], [12.609, 0.292, 11.652], [12.249, 10.203, 2.275], [12.043, 14.193, 5.217], [12.372, 3.938, 10.998], [4.137, 5.085, 7.176], [9.882, 8.317, 0.713], [5.42, 12.461, 7.91], [6.208, 0.451, 1.872], [1.241, 10.247, 11.619], [8.174, 3.692, 7.397], [0.262, 2.693, 7.884]]}}, "structure_relaxed_by_dft": {"cubic_cell_side_angstrom": 14.462, "positions_angstrom": {"As": [[6.847, 5.86, 9.286], [10.732, 5.546, 14.075], [13.814, 5.248, 12.0], [8.184, 2.819, 13.886], [13.751, 10.665, 14.384], [3.423, 10.733, 11.476], [0.211, 11.596, 9.831], [12.324, 0.039, 2.806], [2.373, 14.149, 8.376], [12.365, 13.753, 13.646], [0.15, 7.331, 6.717], [12.35, 11.979, 5.178], [8.979, 14.428, 11.787], [5.573, 3.54, 3.331], [12.569, 5.113, 5.178], [6.931, 12.692, 2.122], [8.968, 12.133, 4.794], [14.276, 7.72, 1.564]], "Se": [[5.802, 8.721, 7.129], [9.482, 12.725, 7.068], [3.625, 9.208, 13.382], [6.838, 12.376, 10.036], [4.273, 7.812, 8.626], [10.018, 14.192, 13.979], [1.2, 13.711, 12.077], [0.481, 5.203, 5.48], [7.906, 1.317, 8.182], [14.074, 11.935, 6.828], [0.886, 2.358, 2.074], [12.302, 11.547, 12.675], [9.099, 10.621, 0.161], [3.315, 12.771, 12.786], [3.429, 10.766, 4.875], [5.722, 2.495, 10.234], [3.755, 2.769, 8.828], [10.419, 8.61, 11.555], [5.282, 5.789, 4.212], [3.286, 12.232, 3.042], [12.123, 2.42, 2.611], [6.673, 12.873, 4.527], [4.939, 6.508, 2.006], [1.616, 6.716, 0.245], [3.806, 2.231, 4.32], [10.927, 14.138, 10.384], [8.093, 7.666, 2.323], [8.942, 3.786, 3.766], [0.129, 8.791, 4.807], [5.077, 0.341, 10.864], [7.05, 10.007, 13.5], [3.102, 1.589, 2.156], [7.229, 2.464, 4.708], [2.402, 8.767, 4.2], [8.343, 5.213, 14.005], [9.081, 4.893, 9.167], [6.976, 7.32, 11.202], [13.517, 10.094, 8.248], [3.37, 7.328, 11.962], [7.715, 7.278, 7.561], [1.01, 3.96, 10.77], [11.902, 3.19, 6.545], [11.093, 5.769, 2.027], [8.693, 9.792, 5.394], [1.167, 1.179, 13.45], [5.68, 0.607, 13.901], [7.827, 10.246, 9.512], [2.978, 6.157, 7.499], [2.362, 11.76, 8.639], [2.988, 5.254, 1.399], [5.765, 2.938, 13.934], [11.464, 7.337, 9.823], [9.76, 0.563, 6.738], [5.331, 6.113, 12.361], [2.313, 3.004, 12.468], [13.924, 11.764, 3.241], [9.961, 10.652, 10.517], [12.216, 7.096, 6.559], [13.391, 5.508, 1.602], [6.357, 12.007, 12.638], [4.901, 11.435, 1.549], [9.825, 2.335, 2.132], [13.712, 2.681, 7.928], [1.47, 14.417, 6.152], [13.294, 8.339, 13.898], [4.763, 14.287, 7.677], [0.219, 14.461, 2.447], [8.624, 2.363, 11.537], [11.563, 3.312, 13.608], [13.731, 7.031, 10.295], [7.246, 9.409, 3.535], [12.651, 0.599, 11.662], [12.262, 10.723, 1.886], [12.328, 14.377, 5.228], [11.771, 4.114, 11.404], [4.329, 4.273, 7.142], [9.844, 8.547, 0.847], [5.655, 12.207, 7.695], [6.25, 0.478, 1.835], [1.083, 10.048, 11.45], [8.157, 3.52, 7.433], [1.016, 2.278, 6.419]]}}, "run_times": ["melt and quench on a learned NEP in LAMMPS, and an anneal on PET-MAD-S 1.6, 6 runs (100 atoms): 701 to 837 s each on 4 vCPUs (Intel Xeon).", "r²SCAN+rVV10 relaxation in VASP, 6 runs (100 atoms): 548 to 2,835 s each on 16 vCPUs (AMD EPYC, Intel Xeon).", "r²SCAN response to a field in VASP, 4 runs (100 atoms): 1,066 to 1,596 s each on 16 vCPUs (Intel Xeon).", "r²SCAN+rVV10 force constants in VASP, 4 runs (100 atoms): 445 to 817 s each on 16 vCPUs (AMD EPYC, Intel Xeon).", "r²SCAN+rVV10 elastic constants in VASP, 6 runs (100 atoms): 660 to 1,261 s each on 16 vCPUs (AMD EPYC, Intel Xeon).", "HSE06 levels in VASP, 4 runs (100 atoms): 152 to 250 s each on 16 vCPUs (AMD EPYC, Intel Xeon).", "r²SCAN optical spectrum in VASP, 4 runs (100 atoms): 513 to 660 s each on 16 vCPUs (AMD EPYC, Intel Xeon)."]}